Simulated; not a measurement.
{"material": "amorphous Co₇₃Fe₁₅B₁₂", "nominal_atomic_percent": {"B": 12.0, "Co": 73.0, "Fe": 15.0}, "how_its_cells_were_made": "The learned potential PET-OMat-S 1.0 cooled 4 melts of about 100 atoms (starting temperature 2700 to 2900 K) at 74 to 80 K/ps, with its pressure corrected to DFT's, to 45% of their starting temperature, and then to 300 K in a few ps. VASP, in r²SCAN at one k-point, with collinear spin from a ferromagnetic start, then relaxed each glass's atoms and volume at 0 K. So fast a quench leaves more disorder than a real glass has, and the composition may really crystallise or unmix.", "cell": "Number 2 of 4. One cell's values scatter about the glass's.", "atoms_in_the_cell": {"B": 12, "Co": 74, "Fe": 15}, "structure": {"method": "A learned potential's quench, relaxed in r²SCAN by VASP.", "cubic_cell_side_angstrom": 10.196, "positions_angstrom": {"B": [[9.95, 5.38, 6.94], [8.26, 7.35, 5.37], [5.26, 3.96, 3.15], [4.68, 3.42, 0.36], [3.02, 8.74, 4.2], [7.75, 2.44, 2.52], [3.06, 5.13, 4.9], [3.0, 1.74, 8.24], [3.97, 10.1, 4.69], [6.82, 4.27, 5.22], [9.34, 9.15, 2.82], [3.85, 7.12, 8.21]], "Co": [[0.58, 5.31, 4.46], [0.8, 3.9, 8.38], [4.18, 1.47, 1.15], [8.07, 2.84, 6.0], [7.69, 9.26, 1.39], [1.0, 3.09, 3.25], [2.86, 3.05, 9.8], [5.77, 5.05, 1.3], [0.64, 0.48, 3.13], [9.8, 0.12, 0.96], [1.02, 1.31, 9.18], [1.1, 3.95, 0.78], [0.16, 7.14, 5.85], [8.03, 4.09, 1.33], [5.98, 0.32, 2.5], [10.04, 1.49, 5.1], [1.75, 5.26, 6.54], [2.1, 5.4, 2.85], [6.7, 3.43, 9.73], [5.46, 0.26, 7.3], [3.27, 3.32, 2.33], [4.62, 8.93, 8.8], [5.87, 2.35, 6.35], [7.27, 1.77, 8.26], [4.42, 5.78, 3.37], [1.1, 8.25, 3.44], [2.43, 3.26, 4.95], [2.12, 7.71, 7.2], [7.93, 6.59, 1.44], [4.49, 9.1, 1.08], [9.27, 7.0, 3.62], [9.87, 7.89, 1.4], [5.82, 7.02, 7.86], [6.19, 6.37, 5.42], [9.66, 2.31, 1.85], [0.38, 6.62, 8.41], [5.91, 2.71, 1.78], [9.46, 5.36, 10.01], [8.87, 0.23, 9.05], [4.58, 6.86, 10.19], [7.76, 1.43, 0.76], [9.87, 5.24, 2.22], [6.58, 2.67, 4.06], [4.75, 4.07, 5.12], [1.71, 1.6, 1.34], [8.89, 3.51, 3.84], [3.47, 3.63, 7.28], [6.27, 4.54, 7.21], [1.71, 9.24, 1.17], [8.53, 5.32, 5.43], [7.1, 9.22, 8.27], [8.06, 0.44, 6.36], [3.77, 1.39, 6.12], [7.08, 5.75, 9.52], [7.39, 8.41, 3.61], [2.54, 6.99, 4.88], [0.6, 9.03, 9.21], [3.15, 7.52, 2.25], [2.61, 9.98, 7.64], [8.56, 4.21, 7.97], [6.51, 8.04, 10.08], [2.62, 8.01, 9.62], [3.07, 0.33, 9.81], [1.89, 10.13, 5.16], [3.4, 5.15, 0.93], [0.07, 3.65, 5.93], [8.73, 7.75, 9.57], [4.9, 2.29, 8.66], [5.8, 7.36, 2.04], [0.39, 0.0, 7.03], [9.55, 1.99, 7.58], [4.08, 5.94, 6.6], [9.31, 2.78, 9.78], [6.81, 8.54, 6.07]], "Fe": [[8.32, 0.75, 3.52], [7.1, 5.36, 3.35], [6.04, 0.26, 4.92], [2.49, 5.55, 8.86], [3.1, 0.04, 2.74], [4.26, 8.54, 6.3], [1.59, 2.05, 6.79], [9.48, 9.24, 4.92], [4.36, 1.9, 3.85], [5.93, 0.42, 9.97], [5.0, 8.22, 3.98], [4.78, 4.83, 8.99], [8.05, 6.5, 7.44], [9.15, 8.53, 7.31], [1.36, 6.52, 0.81]]}}, "density": {"method": "The volume that VASP's r²SCAN gave after the learned potential's quench.", "known_error": "Against 31 measured amorphous metals it was 3% high on average, and its root-mean-square error in a change was 9%.", "g_per_cm3": 8.35}}